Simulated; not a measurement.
{"formula": "TeSe2", "space_group": "C2", "property": "electric field gradients and quadrupole couplings", "method": {"name": "r²SCAN+rVV10", "program": "dft", "known_error": "In our tests on 74 crystals, 83 quadrupole couplings of various elements lay typically 10% from the measured ones, and within 25% four times in five, though small ones can be far off."}, "notes": ["The gradients are for atoms at rest. Vzz is the tensor's principal value of largest size.", "Spin–orbit coupling is left out, which can move the gradients at and beside Te. In our tests it moved some heavy elements' by next to nothing, and Bi's in Bi₂Se₃ by over half.", "The remaining notes are on the crystal's structure and ground state.", "Without spin–orbit coupling, a narrow gap in r²SCAN+rVV10 of a compound of Sb, Te, Hg or Tl can be too wide as well as too narrow."], "structure": {"cell": {"a": 7.596, "b": 4.258, "c": 5.346, "beta": 91.08}, "sites": [["Te", "2a", 0, 0, 0], ["Se", "4c", 0.1157, 0.6172, 0.6599]], "relaxed_in": "r²SCAN+rVV10", "starting_structure": "a calculated one from the Alexandria database"}, "values": {"sites": {"Te": {"Vzz_1e21_V_per_m2": -83.3, "asymmetry": 0.24}, "Se": {"Vzz_1e21_V_per_m2": -44.9, "asymmetry": 0.5, "Vzz_axis": "at 88° to its shortest bond (to Se)"}}}, "ground_state": {"method": "r²SCAN+rVV10", "program": "dft", "energy_above_hull_meV_per_atom": 0, "magnetic_order": "none"}, "notes_on_the_results": {"notes": ["By Löwdin's projections, Se's p orbital along the axis of Vzz holds 1.76 electrons, and the two across it 1.20 each on average. These counts move charge from anions to cations, so they compare only between sites with like neighbours, and to about 0.03 electron. In our tests such counts followed large changes of a gradient, but not always those of about 10%.", "The remaining notes are on the crystal's structure and ground state.", "The crystal's relaxation began in space group P1 with 3 atoms in the primitive cell, and ended within 0.03 Å of the higher symmetry of space group C2."]}, "run_times": {"this_property": ["r²SCAN+rVV10 single point with electric field gradients (3 atoms, 504 k-points): 15 s on 4 vCPUs (AMD EPYC).", "r²SCAN+rVV10 single point (3 atoms, 504 k-points): 18 s on 4 vCPUs (AMD EPYC).", "Together these used 2.2 vCPU-minutes."]}}